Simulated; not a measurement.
{"formula": "RbCo2CrCl8", "space_group": "R-3", "property": "band gap", "method": {"name": "HSE06, without phonons or spin–orbit coupling", "program": "dft", "known_error": "In our tests on 44 magnetic insulators of 3d metals, HSE06 missed the measured gap, mostly an edge of absorption, by 0.7 eV on average, and was usually too wide."}, "notes": ["The least direct gap is taken within one spin.", "HSE06's band edges were sought on its k-mesh, at points where the ground state's bands lie at or near their edges, and where its own levels pointed to a narrower gap. So a place that symmetry doesn't fix is usually taken from those bands, and is only rough.", "Excitations within a partly filled d shell can absorb light far below this gap.", "Coordinates of k are in the reciprocal axes of the conventional cell.", "The remaining notes are on the crystal's structure and ground state.", "r²SCAN+U+rVV10 can choose the wrong magnetic order, or give one to a crystal that really has none."], "caution": "The crystal's structure or ground state is in some doubt; see the notes after the results.", "structure": {"cell": {"a": 6.132, "c": 26.536}, "sites": [["Rb", "3a", 0, 0, 0], ["Co", "6c", 0, 0, 0.242], ["Cr", "3b", 0, 0, 0.5], ["Cl", "6c", 0, 0, 0.325], ["Cl", "18f", 0.024, 0.325, 0.5515]], "relaxed_in": "r²SCAN+U+rVV10 (U = 2.3 eV on Co and 1 eV on Cr)", "starting_structure": "a calculated one from the Alexandria database"}, "values": {"band_gap_eV": 2.97, "gap_type": "indirect", "valence_top_at": "near k = (0.36, 0.33, 0.01)", "conduction_bottom_at": "zone-boundary point k = (0, 0.5, 1)", "least_direct_gap_eV": 3.01, "least_direct_gap_at": "near k = (0.57, −0.24, 1.42)", "sizes_of_the_largest_moments_within_atomic_spheres_μB": {"Cr": 2.75, "Co": 2.57}}, "ground_state": {"method": "r²SCAN+U+rVV10", "program": "dft", "energy_above_hull_meV_per_atom": 74, "band_gap_eV": 2.01, "magnetic_order": "ferrimagnetic", "kind_of_order_is_decided_in_this_method": false}, "notes_on_the_results": {"notes": ["Both edges belong to the minority spin.", "The remaining notes are on the crystal's structure and ground state.", "The magnetic order is undecided, since the lowest states are too close to rank with confidence."]}, "run_times": {"this_property": ["HSE06 single point with band energies (12 atoms, 32 k-points, bands at 2 k-points, spin-polarised): 39 s on 16 vCPUs (AMD EPYC)."]}}